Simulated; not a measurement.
{"material": "amorphous SiO₂/largely crystalline HfO₂ with an oxide layer of 75% Ge and 25% Al", "family": "dipole layers between amorphous silica and largely crystalline hafnia", "design": {"dopant": "Ge", "codopant": "Al", "share": 25}, "added_cations_1e14_per_cm2": {"Al": 1.81, "Ge": 5.44}, "method": "Learned potentials made this structure. NEP89 quenched the two films, and PET-MAD relaxed them, and then, with every mass set to 25 u, melted the middle of the stack at 5000 K, held it at 3200 K for 4.5 ps, cooled it to 1400 K in 9 ps and then to 100 K, and relaxed it. r²SCAN at 500 eV (PAW, Γ point, dipole correction) then relaxed it for up to 12 steps, towards 0.12 eV/Å. Atoms tagged 0 stayed where the potentials put them, and those tagged 2 moved as one body. The undoped stacks' and crystalline oxides' values were calculated beforehand in the DFT code, with the same PAW files. A threshold shift is the vacuum step of a blank, which is the same stack with a layer of HfO₂, less this stack's.", "check_against_measurements": "This method missed its check: for six elements, differences between mean shifts were 0.32 V off, where 0.25 was allowed and predicting no change gives 0.44. That supports a large change's direction, and not its size. The other quantities are unchecked. Measured with Al alone, in other stacks: +40 mV for each 10¹⁴/cm² (Suarez-Segovia et al., IEEE Electron Device Letters), and +0.12 V for 0.56 nm of its oxide (Zheng et al., IEEE Transactions on Electron Devices, 2022). No measured shift was compared for Ge.", "limits": "There is no silicon channel, gate metal or fixed charge, and the layer was put at the interface by hand. The potentials have no explicit long-range electrostatics. PET-MAD's energies favour large dipoles more than r²SCAN's do, so it probably exaggerates differences between layers. The slab's free faces can set its gap. The melt's height is fixed by an assumed volume for each oxide, which the added thickness mostly repeats.", "note": "This is one small glass. Its step scatters from glass to glass by 0.6 to 1.2 V, depending on the layer, so only the mean of many is a prediction. A state's shares are as the DFT code divides it among the atoms, and another division would give other shares.", "zero_of_the_shifts": "The blank only adds HfO₂ to HfO₂, which should shift nothing, yet its vacuum step lies 0.26 ± 0.05 V from that of the stack with no layer, for an unknown cause. So the zero of these shifts is unsure by about that much, and those from the blank were mostly more negative than the measured ones.", "threshold_shift_of_all_cells_V": {"mean": 0.017, "standard_error": 0.077, "cells": 126, "mean_from_the_stack_with_no_layer": 0.277}, "r2SCAN": {"vacuum_step_hafnia_less_silica_eV": -1.457, "slab_gap_eV": 3.898, "highest_filled_state_shares": {"O": 0.95, "Si": 0.0, "Hf": 0.05, "Al": 0.0, "Ge": 0.0}, "lowest_empty_state_shares": {"O": 0.54, "Si": 0.01, "Hf": 0.16, "Al": 0.01, "Ge": 0.28}, "threshold_shift_V": 0.69, "largest_force_left_eV_per_angstrom": 0.065, "dopants": {"Al": {"effective_coordination_number": 3.95, "oxygen_bond_angstrom": 1.766, "share_of_its_oxygens_on_Si": 0.12, "share_of_its_oxygens_on_Hf": 0.5}, "Ge": {"effective_coordination_number": 3.96, "oxygen_bond_angstrom": 1.75, "share_of_its_oxygens_on_Si": 0.36, "share_of_its_oxygens_on_Hf": 0.41}}, "Si_O_Si_bridges": 43, "oxygens_on_one_Si": 10, "O_O_bonds": 0}, "structure_from_the_learned_potentials": {"cell_angstrom": [10.5, 10.5, 29.0], "elements": "O Si Si O O Si Si O O Si O O O O O O Si Si O O O O O Si O O O O O Si O O Si Si Si O O O O O Si O Si O O Si O Si O O O O O O Si Si Si O Si O Si O O O O O Si Si Si O O O O O Hf O O O O O Hf O Hf O Hf O O O O Hf O O O O O Hf O Hf Hf O Hf O O Hf Hf O O O O Hf O O Hf O O Hf Hf O Hf Hf O Hf Hf O O O Hf O O O O Hf O Hf O O Hf Hf O O O O O O Al Ge O O Ge Ge O O O O Ge Al Ge Ge O O O O O O O O O", "tags": "10001001011011011111001100001111101001110010110010011001110010110010011122221221212122121122222112222121121211221221121211111121211221122211111111111111111111111111111", "positions_angstrom": [[1.298, 1.649, 10.566], [0.858, 0.258, 6.538], [0.683, 7.931, 6.19], [0.767, 7.976, 7.82], [9.46, 1.341, 12.69], [5.648, 7.048, 6.445], [1.409, 3.101, 6.603], [6.211, 5.738, 13.449], [6.904, 7.275, 5.392], [4.885, 2.717, 10.726], [10.002, 9.042, 12.685], [8.52, 2.298, 8.066], [5.906, 1.853, 9.725], [6.693, 1.079, 12.661], [2.857, 6.079, 7.91], [1.505, 0.286, 12.842], [2.335, 6.838, 13.628], [8.098, 1.136, 11.854], [8.393, 7.717, 11.028], [2.254, 8.535, 9.545], [10.346, 3.455, 6.345], [1.143, 9.414, 5.656], [5.729, 3.845, 11.588], [9.258, 9.045, 11.248], [4.306, 6.373, 5.789], [8.108, 4.556, 6.844], [7.948, 8.412, 7.477], [8.141, 2.042, 5.592], [8.172, 10.202, 11.143], [7.399, 2.48, 9.308], [10.4, 6.255, 10.954], [1.099, 4.118, 10.412], [5.48, 7.161, 13.181], [8.178, 8.204, 5.856], [5.34, 8.497, 10.478], [1.36, 10.481, 8.061], [1.685, 6.778, 5.662], [4.188, 1.782, 11.842], [6.405, 9.241, 9.484], [1.886, 8.145, 12.817], [8.206, 0.493, 6.146], [6.148, 6.028, 7.593], [1.31, 5.513, 11.119], [6.993, 0.261, 7.241], [3.934, 6.864, 13.647], [0.956, 9.367, 13.348], [1.627, 2.932, 8.19], [8.802, 3.104, 6.669], [10.262, 9.331, 9.999], [5.395, 8.51, 7.174], [6.852, 3.969, 9.095], [8.226, 2.263, 10.674], [4.524, 7.552, 9.452], [9.749, 0.4, 6.66], [2.838, 5.842, 6.316], [1.955, 2.916, 9.766], [8.806, 6.22, 10.64], [5.763, 7.412, 11.605], [6.639, 9.308, 7.909], [1.596, 1.596, 5.97], [6.847, 4.582, 12.509], [2.412, 4.269, 6.03], [8.028, 5.171, 11.569], [4.665, 9.69, 11.32], [9.667, 7.594, 5.667], [8.064, 9.692, 5.151], [3.002, 7.114, 9.227], [0.899, 9.18, 8.911], [7.376, 5.182, 8.161], [8.464, 5.969, 9.077], [0.84, 3.158, 12.996], [3.563, 3.217, 9.913], [4.644, 6.592, 22.037], [4.314, 8.341, 23.848], [3.166, 10.092, 23.422], [7.123, 4.842, 23.802], [8.712, 4.489, 19.868], [9.567, 8.345, 23.845], [7.166, 10.095, 21.843], [1.743, 5.513, 12.731], [0.502, 1.342, 22.316], [1.246, 4.881, 20.1], [5.759, 4.841, 22.324], [0.638, 8.343, 20.106], [3.169, 3.091, 23.42], [1.871, 4.847, 23.798], [6.564, 2.568, 17.979], [7.172, 6.586, 21.841], [5.271, 4.852, 17.1], [7.262, 10.023, 19.699], [4.642, 3.092, 22.029], [4.64, 10.095, 22.038], [9.893, 6.595, 22.032], [1.87, 1.342, 23.788], [9.566, 4.847, 23.849], [1.749, 10.156, 19.723], [5.863, 8.476, 20.215], [8.422, 6.592, 23.425], [5.757, 1.344, 22.327], [9.564, 1.338, 23.844], [8.42, 3.093, 23.43], [0.936, 9.83, 17.822], [1.916, 3.096, 21.836], [10.495, 6.289, 16.456], [5.296, 9.567, 15.453], [7.172, 3.092, 21.844], [1.509, 1.194, 15.81], [9.892, 3.096, 22.04], [8.356, 9.849, 17.828], [7.846, 1.235, 17.104], [9.886, 10.092, 22.027], [7.125, 8.342, 23.794], [1.938, 3.004, 19.636], [1.916, 10.089, 21.835], [1.921, 6.592, 21.836], [7.464, 3.0, 19.814], [7.941, 6.313, 19.8], [4.311, 1.346, 23.848], [4.816, 8.205, 18.546], [3.168, 6.591, 23.423], [0.719, 1.39, 20.214], [4.774, 1.584, 18.448], [1.99, 6.735, 19.613], [8.385, 1.305, 19.28], [7.815, 5.548, 15.96], [4.35, 0.018, 14.019], [0.507, 4.846, 22.321], [9.369, 6.486, 18.332], [1.873, 8.344, 23.792], [1.063, 9.242, 14.957], [6.66, 0.411, 15.828], [8.42, 10.091, 23.424], [7.123, 1.346, 23.803], [9.785, 8.498, 18.254], [5.665, 10.148, 18.26], [4.313, 4.838, 23.843], [0.506, 8.346, 22.317], [5.755, 8.343, 22.324], [1.517, 6.4, 14.948], [5.97, 1.361, 20.256], [6.115, 4.777, 20.082], [3.907, 6.33, 19.044], [8.48, 8.37, 19.905], [3.915, 3.419, 19.187], [1.134, 4.4, 14.13], [0.647, 1.673, 12.228], [1.477, 3.196, 17.742], [6.617, 6.786, 18.372], [1.858, 10.059, 16.273], [5.036, 0.43, 12.502], [1.324, 6.914, 17.783], [3.071, 1.058, 19.332], [3.496, 9.495, 16.592], [8.714, 2.679, 16.089], [8.425, 4.063, 15.107], [4.842, 4.858, 18.814], [2.387, 2.621, 16.343], [6.325, 6.149, 16.719], [5.397, 7.673, 16.491], [6.068, 8.373, 14.042], [9.712, 7.97, 16.29], [10.042, 4.784, 14.933], [3.967, 1.982, 16.715], [7.592, 3.641, 13.635], [2.379, 3.868, 15.187], [2.59, 6.208, 10.491], [3.116, 8.659, 19.474]]}, "structure_after_r2SCAN": {"cell_angstrom": [10.5, 10.5, 29.0], "elements": "O Si Si O O Si Si O O Si O O O O O O Si Si O O O O O Si O O O O O Si O O Si Si Si O O O O O Si O Si O O Si O Si O O O O O O Si Si Si O Si O Si O O O O O Si Si Si O O O O O Hf O O O O O Hf O Hf O Hf O O O O Hf O O O O O Hf O Hf Hf O Hf O O Hf Hf O O O O Hf O O Hf O O Hf Hf O Hf Hf O Hf Hf O O O Hf O O O O Hf O Hf O O Hf Hf O O O O O O Al Ge O O Ge Ge O O O O Ge Al Ge Ge O O O O O O O O O", "tags": "10001001011011011111001100001111101001110010110010011001110010110010011122221221212122121122222112222121121211221221121211111121211221122211111111111111111111111111111", "positions_angstrom": [[1.414, 1.5, 10.488], [0.858, 0.258, 6.538], [0.683, 7.931, 6.19], [0.767, 7.976, 7.82], [9.617, 1.245, 12.6], [5.648, 7.048, 6.445], [1.409, 3.101, 6.603], [6.406, 5.613, 13.412], [6.904, 7.275, 5.392], [4.939, 2.622, 10.736], [10.117, 8.887, 12.681], [8.52, 2.298, 8.066], [5.951, 1.804, 9.699], [6.8, 1.064, 12.672], [2.857, 6.079, 7.91], [1.661, 0.041, 12.719], [2.502, 6.627, 13.577], [8.198, 1.065, 11.846], [8.479, 7.615, 11.045], [2.222, 8.492, 9.58], [10.346, 3.455, 6.345], [1.143, 9.414, 5.656], [5.815, 3.73, 11.599], [9.316, 8.956, 11.275], [4.306, 6.373, 5.789], [8.108, 4.556, 6.844], [7.948, 8.412, 7.477], [8.141, 2.042, 5.592], [8.191, 10.079, 11.248], [7.422, 2.475, 9.311], [10.483, 6.15, 10.913], [1.145, 3.977, 10.456], [5.631, 7.0, 13.086], [8.178, 8.204, 5.856], [5.406, 8.418, 10.478], [1.36, 10.481, 8.061], [1.685, 6.778, 5.662], [4.27, 1.66, 11.843], [6.442, 9.204, 9.487], [1.996, 7.912, 12.773], [8.206, 0.493, 6.146], [6.148, 6.028, 7.593], [1.382, 5.395, 11.1], [6.993, 0.261, 7.241], [4.096, 6.662, 13.543], [1.1, 9.157, 13.295], [1.627, 2.932, 8.19], [8.802, 3.104, 6.669], [10.264, 9.338, 10.005], [5.395, 8.51, 7.174], [6.852, 3.969, 9.095], [8.276, 2.172, 10.645], [4.513, 7.562, 9.443], [9.749, 0.4, 6.66], [2.838, 5.842, 6.316], [2.017, 2.821, 9.748], [8.887, 6.135, 10.609], [5.862, 7.24, 11.501], [6.639, 9.308, 7.909], [1.596, 1.596, 5.97], [6.993, 4.438, 12.468], [2.412, 4.269, 6.03], [8.139, 5.031, 11.494], [4.786, 9.561, 11.42], [9.667, 7.594, 5.667], [8.064, 9.692, 5.151], [3.001, 7.094, 9.236], [0.899, 9.18, 8.911], [7.376, 5.182, 8.161], [8.498, 5.95, 9.049], [1.194, 2.859, 13.018], [3.618, 3.131, 9.92], [5.034, 6.301, 21.983], [4.704, 8.05, 23.794], [3.555, 9.801, 23.368], [7.512, 4.551, 23.747], [9.057, 4.222, 19.838], [9.957, 8.054, 23.791], [7.555, 9.804, 21.788], [1.865, 5.318, 12.694], [0.891, 1.051, 22.261], [1.616, 4.587, 20.055], [6.148, 4.55, 22.269], [0.992, 8.063, 20.057], [3.558, 2.8, 23.365], [2.26, 4.556, 23.744], [6.928, 2.277, 17.91], [7.561, 6.295, 21.786], [5.576, 4.566, 17.032], [7.617, 9.744, 19.627], [5.031, 2.801, 21.975], [5.03, 9.804, 21.983], [10.282, 6.304, 21.978], [2.259, 1.051, 23.734], [9.956, 4.556, 23.794], [2.114, 9.867, 19.666], [6.236, 8.166, 20.155], [8.811, 6.301, 23.371], [6.146, 1.053, 22.272], [9.954, 1.047, 23.789], [8.809, 2.802, 23.376], [1.255, 9.564, 17.775], [2.306, 2.805, 21.781], [10.764, 5.999, 16.405], [5.537, 9.363, 15.416], [7.561, 2.801, 21.79], [1.792, 0.965, 15.764], [10.282, 2.805, 21.986], [8.709, 9.57, 17.781], [8.202, 0.956, 17.014], [10.275, 9.801, 21.973], [7.515, 8.051, 23.74], [2.313, 2.709, 19.589], [2.306, 9.798, 21.78], [2.31, 6.3, 21.781], [7.834, 2.718, 19.756], [8.248, 6.037, 19.733], [4.7, 1.055, 23.793], [5.166, 7.907, 18.503], [3.558, 6.3, 23.369], [1.096, 1.098, 20.163], [5.13, 1.3, 18.381], [2.334, 6.447, 19.553], [8.751, 1.032, 19.224], [8.094, 5.283, 15.88], [4.558, -0.067, 14.084], [0.896, 4.555, 22.266], [9.653, 6.191, 18.26], [2.262, 8.053, 23.738], [1.255, 9.056, 14.9], [6.97, 0.142, 15.79], [8.809, 9.8, 23.37], [7.512, 1.055, 23.748], [10.128, 8.196, 18.211], [5.99, 9.848, 18.195], [4.702, 4.547, 23.788], [0.895, 8.055, 22.263], [6.144, 8.052, 22.269], [1.786, 6.159, 14.935], [6.34, 1.064, 20.192], [6.47, 4.499, 20.01], [4.238, 6.028, 18.985], [8.831, 8.083, 19.853], [4.289, 3.122, 19.145], [1.425, 4.142, 14.101], [0.826, 1.462, 12.167], [1.828, 2.911, 17.708], [6.928, 6.498, 18.281], [2.12, 9.821, 16.205], [5.169, 0.353, 12.54], [1.584, 6.641, 17.76], [3.441, 0.76, 19.279], [3.743, 9.228, 16.506], [8.983, 2.403, 15.926], [8.686, 3.821, 14.998], [5.187, 4.571, 18.752], [2.719, 2.366, 16.284], [6.597, 5.882, 16.627], [5.694, 7.415, 16.406], [6.2, 8.239, 13.918], [10.021, 7.689, 16.238], [10.316, 4.517, 14.861], [4.287, 1.702, 16.663], [7.796, 3.485, 13.542], [2.683, 3.658, 15.175], [2.638, 6.117, 10.461], [3.468, 8.36, 19.422]]}, "run_times": ["melt and quench of 2 cells with the learned potential PET-MAD, 64 runs (167 atoms): 1,915 to 5,042 s each on 4 vCPUs (AMD EPYC, Intel Xeon).", "r²SCAN relaxation, 128 runs (167 atoms): 102 to 1,306 s each on 16 vCPUs (AMD EPYC, Intel Xeon).", "HSE06 single point, 4 runs (167 atoms): 376 to 426 s each on 16 vCPUs (AMD EPYC)."]}